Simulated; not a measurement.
{"formula": "BaAg2Zn5", "space_group": "Immm", "property": "relaxed structure and formation energy", "method": {"name": "r²SCAN", "program": "dft", "known_error": "On alloys and other crystals with few anions or none in our tests, it missed measured formation enthalpies by 0.05 eV per atom and volumes by 1.5% on average. Its competing phases and elements may have used any of our builds. Put on one zero, their energies agreed within 0.13 meV per atom in nine of ten, but about one magnetic run in fifty ended in another state."}, "notes": ["A learned potential took the relaxation's first steps, and DFT finished it. No distortion of lower symmetry was looked for, except any that an order of spins or orbitals brings, so the crystal may be unstable against one.", "The hull is built from a list of measured and predicted phases of these elements, in the same method. Most of those were relaxed by a learned potential and then loosely by DFT, which in a few left the potential's cell as it was.", "In our tests the cohesive energies of 22 transition metals missed by 0.4 eV per atom on average, and a compound carries its elements' errors in proportion.", "The states at the Fermi level are averaged over about 0.1 eV.", "A label such as Zn1 counts that element's sites, in the structure's order.", "The formation energy is relative to bcc Ba, fcc Ag and hcp Zn.", "Our list of phases has no other structure of this formula, so none was compared."], "values": {"formation_energy_eV_per_atom": -0.096, "energy_above_hull_meV_per_atom": 127, "cohesive_energy_eV_per_atom": 1.99, "band_gap_eV": 0.0, "states_at_fermi_level_per_eV_per_atom": 0.47, "unenhanced_sommerfeld_coefficient_mJ_per_K2_per_mol_of_atoms": 1.1, "density_g_per_cm3": 6.98, "volume_Å3_per_atom": 20.23, "magnetic_order": "none", "dimensions_of_bonding": 3, "is_polar": false, "nearest_neighbours_Å": {"Ag–Zn": 2.53, "Zn–Zn": 2.57, "Ba–Ag": 3.41}, "neighbours": {"Ba": "4 Ag at 3.41 Å and 10 Zn (8 at 3.48 and 2 at 3.62 Å)", "Ag": "7 Zn (1 at 2.53, 2 at 2.65 and 4 at 2.76 Å) and 2 Ba at 3.41 Å", "Zn1": "2 Ag at 2.53 Å (180° apart), 8 Zn at 2.88 Å and 2 Ba at 3.62 Å [cuboctahedron]", "Zn2": "4 Zn (1 at 2.57, 1 at 2.79 and 2 at 2.88 Å), 3 Ag (1 at 2.65 and 2 at 2.76 Å) and 2 Ba at 3.48 Å [2 more Zn at 3.38 Å]"}, "lowest_mixture_of_other_formulas": [{"formula": "BaZn13", "space_group": "Fm-3c", "share_of_atoms": 0.515, "formation_energy_eV_per_atom": -0.216, "structure_is_from": "the Materials Project"}, {"formula": "BaAg3Zn2", "space_group": "Cmcm", "share_of_atoms": 0.441, "formation_energy_eV_per_atom": -0.225, "structure_is_from": "OQMD"}, {"formula": "BaAg2", "space_group": "P6/mmm", "share_of_atoms": 0.044, "formation_energy_eV_per_atom": -0.291, "structure_is_from": "the Materials Project"}], "energy_above_that_mixture_meV_per_atom": 127}, "structure": {"cell": {"a": 4.331, "b": 7.248, "c": 10.314}, "sites": [["Ba", "2a", 0, 0, 0], ["Ag", "4j", 0.5, 0, 0.2549], ["Zn", "2d", 0.5, 0, 0.5], ["Zn", "8l", 0, 0.1772, 0.3647]], "relaxed_in": "r²SCAN", "before_relaxation": {"source": "a calculated one from the Alexandria database", "space_group": "Immm", "cell": {"a": 4.324, "b": 7.384, "c": 10.526}, "sites": [["Ba", "2a", 0, 0, 0], ["Ag", "4j", 0.5, 0, 0.2542], ["Zn", "2d", 0.5, 0, 0.5], ["Zn", "8l", 0, 0.18, 0.365]]}}, "notes_on_the_results": {"notes": ["The BaAg₂ in the mixture lies 7 meV per atom below a measured form, which is in space group Imma (COD 2009180).", "No lower state came from starting with parallel spins."]}, "run_times": {"relaxation_and_ground_state": ["The learned potential PET-MAD, first guess at the structure, which DFT may not use (8 atoms): 11 s on 4 vCPUs (Intel Xeon).", "r²SCAN single point, 5 runs (8 atoms): from 11 s (256 k-points, light settings) to 26 s (576 k-points) on 4 vCPUs (Intel Xeon), summing to 99 s.", "r²SCAN relaxation, 2 runs (8 atoms): 8 s (288 k-points, 5 steps) and 9 s (576 k-points, 4 steps) on 16 vCPUs.", "r²SCAN single point with band energies (8 atoms, 288 k-points, bands at 228 k-points): 9 s on 16 vCPUs (AMD EPYC).", "Together these used 14 vCPU-minutes."]}}